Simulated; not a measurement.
{"formula": "Na4SnTe4", "space_group": "P2_12_12_1", "property": "band gap", "method": {"name": "HSE06, without phonons or spin–orbit coupling, but for the values that name the coupling", "program": "dft", "known_error": "In our tests on 150 semiconductors to which it gave 1 to 4 eV, HSE06 missed the measured gap by 0.3 eV on average, and was up to about 1 eV too narrow in ionic ones."}, "notes": ["The change that spin–orbit coupling makes to the gap is from HSE06 made self-consistent with it.", "In our tests on 16 gaps under 4 eV, HSE06 with the coupling was 0.2 eV narrower than measured on average, and it can be 1 eV narrower in an ionic crystal."], "structure": {"cell": {"a": 8.535, "b": 8.765, "c": 15.194}, "sites": [["Na", "4a", 0.0179, 0.0374, 0.0839], ["Na", "4a", 0.1236, 0.6396, 0.87], ["Na", "4a", 0.1296, 0.7643, 0.6346], ["Na", "4a", 0.1688, 0.6286, 0.132], ["Sn", "4a", 0.2188, 0.9305, 0.3733], ["Te", "4a", 0.02, 0.3436, 0.2381], ["Te", "4a", 0.0165, 0.9578, 0.7905], ["Te", "4a", 0.1454, 0.161, 0.4908], ["Te", "4a", 0.1855, 0.3212, 0.968]], "relaxed_in": "r²SCAN+rVV10", "starting_structure": "a measured one from the Crystallography Open Database"}, "values": {"band_gap_eV": 1.73, "gap_type": "direct", "valence_top_at": "Γ", "conduction_bottom_at": "Γ", "least_direct_gap_eV": 1.73, "band_gap_with_spin_orbit_eV": 1.59, "least_direct_gap_with_spin_orbit_eV": 1.59}, "ground_state": {"method": "r²SCAN+rVV10", "program": "dft", "energy_above_hull_meV_per_atom": 0, "band_gap_eV": 1.28, "band_gap_with_spin_orbit_eV": 1.18, "magnetic_order": "none"}, "run_times": {"this_property": ["HSE06 single point with band energies (36 atoms, 4 k-points, bands at 6 k-points): 41 s on 32 vCPUs (AMD EPYC).", "HSE06 single point (36 atoms, 4 k-points): 33 s on 32 vCPUs (Intel Xeon).", "HSE06+SOC single point (36 atoms, 4 k-points): 2.4 min on 32 vCPUs (AMD EPYC).", "Together these used 1.9 vCPU-hours."]}}